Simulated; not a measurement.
{"material": "amorphous SiO₂/largely crystalline HfO₂ with an oxide layer of 50% Tm and 50% Y", "family": "dipole layers between amorphous silica and largely crystalline hafnia", "design": {"dopant": "Y", "codopant": "Tm", "share": 50}, "added_cations_1e14_per_cm2": {"Tm": 3.63, "Y": 3.63}, "method": "Learned potentials made this structure. NEP89 quenched the two films, and PET-MAD relaxed them, and then, with every mass set to 25 u, melted the middle of the stack at 5000 K, held it at 3200 K for 4.5 ps, cooled it to 1400 K in 9 ps and then to 100 K, and relaxed it. r²SCAN in our DFT code at 500 eV (PAW, Γ point, dipole correction) then relaxed it for up to 12 steps, towards 0.12 eV/Å. Atoms tagged 0 stayed where the potentials put them, and those tagged 2 moved as one body. The undoped stacks' and crystalline oxides' values were calculated beforehand in our DFT code, with the same PAW files. A threshold shift is the vacuum step of a blank, which is the same stack with a layer of HfO₂, less this stack's. The learned potential is poor for open 4f shells, so it melted Lu in place of Tm, and only the DFT relaxation tells the two apart. There Tm is trivalent, with its 4f electrons held in the core, so their levels are left out of the gap.", "check_against_measurements": "This method missed its check: for six elements, differences between mean shifts were 0.32 V off, where 0.25 was allowed and predicting no change gives 0.44. That supports a large change's direction, and not its size. The other quantities are unchecked. No measured shift was compared for Tm. Measured with Y alone, in other stacks: −0.14 V for 0.1 nm of its oxide, and −0.22 V for 0.7 nm (Zheng et al., IEEE Transactions on Electron Devices, 2022).", "limits": "There is no silicon channel, gate metal or fixed charge, and the layer was put at the interface by hand. The potentials have no explicit long-range electrostatics. PET-MAD's energies favour large dipoles more than r²SCAN's do, so it probably exaggerates differences between layers. The slab's free faces can set its gap. The melt's height is fixed by an assumed volume for each oxide, which the added thickness mostly repeats.", "note": "This is one small glass. Its step scatters from glass to glass by 0.6 to 1.2 V, depending on the layer, so only the mean of many is a prediction. A state's shares are as our DFT code divides it among the atoms, and another division would give other shares.", "caution": "Some of these results are doubtful; see the notes after them.", "zero_of_the_shifts": "The blank only adds HfO₂ to HfO₂, which should shift nothing, yet its vacuum step lies 0.26 ± 0.05 V from that of the stack with no layer, for an unknown cause. So the zero of these shifts is unsure by about that much, and those from the blank were mostly more negative than the measured ones.", "threshold_shift_of_all_cells_V": {"mean": -0.305, "standard_error": 0.077, "cells": 127, "mean_from_the_stack_with_no_layer": -0.043}, "r2SCAN": {"vacuum_step_hafnia_less_silica_eV": -1.494, "slab_gap_eV": 4.325, "highest_filled_state_shares": {"O": 0.96, "Si": 0.01, "Hf": 0.02, "Y": 0.01, "Tm": 0.01}, "lowest_empty_state_shares": {"O": 0.4, "Si": 0.0, "Hf": 0.6, "Y": 0.0, "Tm": 0.0}, "threshold_shift_V": -0.509, "largest_force_left_eV_per_angstrom": 0.081, "dopants": {"Tm": {"effective_coordination_number": 5.16, "oxygen_bond_angstrom": 2.225, "share_of_its_oxygens_on_Si": 0.52, "share_of_its_oxygens_on_Hf": 0.57}, "Y": {"effective_coordination_number": 5.34, "oxygen_bond_angstrom": 2.308, "share_of_its_oxygens_on_Si": 0.48, "share_of_its_oxygens_on_Hf": 0.62}}, "Si_O_Si_bridges": 41, "oxygens_on_one_Si": 14, "O_O_bonds": 0}, "structure_from_the_learned_potentials": {"cell_angstrom": [10.5, 10.5, 30.0], "elements": "O O Si O Si Si Si O O O O Si O O O O O O O Si O Si O Si O Si Si O O Si O Si O O O O O Si O O Si O Si Si O O Si O O O O Si Si O O O Si O Si O O O O O O O O Si O Si Si O Hf O O Hf O Hf O O Hf O Hf O O O O O Hf Hf O O Hf O O O O Hf O O Hf O O O O O O O Hf Hf O O O O Hf O Hf O Hf Hf O O Hf Hf Hf O O Hf O O Hf O Hf O O O O Hf O Hf O O O O Y O O O O O Y Tm Y Tm Tm O O O O Y O O O Tm", "tags": "01110001101101101001010101101101101111000100010111111011000110001001110122111111122221211221121121211211112212212122222112221121222221112211212111111111111111111111", "positions_angstrom": [[1.367, 3.552, 9.255], [1.179, 5.327, 10.889], [6.739, 5.133, 9.847], [4.854, 5.139, 12.698], [2.68, 0.043, 7.46], [1.785, 3.06, 7.758], [7.221, 2.867, 6.143], [6.413, 5.914, 18.19], [8.806, 9.217, 11.175], [1.906, 1.447, 7.692], [5.138, 7.918, 12.791], [3.882, 8.971, 12.408], [5.672, 4.278, 8.847], [9.171, 9.989, 14.169], [2.766, 8.971, 13.539], [3.459, 10.0, 8.806], [2.738, 6.166, 15.534], [0.466, 3.497, 6.833], [2.461, 7.602, 8.785], [4.166, 1.958, 17.321], [6.526, 1.433, 5.742], [1.292, 6.183, 14.784], [8.234, 2.994, 7.496], [7.978, 10.478, 10.502], [9.153, 5.465, 6.766], [5.634, 6.455, 12.197], [10.198, 1.465, 11.657], [6.089, 9.77, 6.976], [9.179, 1.122, 10.404], [5.703, 0.886, 12.561], [8.081, 5.749, 9.084], [10.437, 9.192, 11.055], [0.741, 2.668, 11.504], [5.876, 3.805, 6.356], [5.413, 0.914, 17.316], [0.452, 7.85, 11.746], [5.818, 6.299, 10.577], [1.68, 3.789, 10.788], [10.291, 7.312, 8.079], [7.688, 7.738, 7.554], [4.943, 3.433, 7.667], [0.451, 1.088, 15.077], [8.811, 6.591, 7.886], [9.366, 3.856, 6.613], [3.839, 0.305, 6.312], [3.54, 8.376, 10.929], [5.399, 0.698, 6.708], [3.224, 3.623, 11.226], [9.562, 5.711, 12.302], [7.153, 6.553, 12.841], [4.417, 10.473, 12.151], [0.543, 6.254, 12.021], [8.07, 5.163, 12.585], [5.242, 8.067, 8.766], [7.432, 4.46, 11.21], [9.364, 1.815, 12.987], [3.756, 8.474, 9.337], [8.5, 3.417, 5.224], [6.584, 8.789, 8.143], [5.275, 2.453, 12.499], [1.611, 6.161, 13.204], [1.533, 9.385, 7.163], [3.312, 3.668, 7.456], [7.314, 9.8, 9.192], [6.825, 0.601, 11.402], [0.505, 9.265, 9.556], [5.182, 1.82, 7.899], [9.428, 1.081, 14.449], [8.022, 4.398, 13.967], [4.14, 3.64, 12.603], [1.046, 8.33, 8.342], [0.491, 10.5, 11.91], [8.392, 9.533, 23.242], [4.894, 0.468, 24.769], [0.304, 7.478, 15.017], [4.913, 5.011, 19.252], [8.512, 3.54, 17.585], [3.222, 2.65, 20.66], [4.822, 3.946, 21.116], [1.407, 6.635, 20.385], [9.843, 0.029, 19.985], [10.139, 5.401, 22.96], [1.388, 4.282, 23.246], [3.142, 0.145, 22.957], [3.14, 5.392, 22.951], [5.206, 6.598, 20.552], [10.142, 0.15, 22.949], [8.55, 1.971, 15.464], [10.176, 3.09, 20.686], [6.642, 6.868, 24.342], [1.39, 0.467, 24.77], [9.941, 8.607, 18.962], [6.941, 7.639, 17.302], [1.387, 2.909, 24.72], [8.475, 9.25, 21.116], [5.022, 9.247, 21.061], [4.887, 2.91, 24.724], [1.527, 5.199, 18.737], [3.14, 2.866, 22.764], [6.439, 8.79, 18.845], [10.162, 8.012, 17.025], [8.389, 5.721, 24.776], [3.117, 4.066, 19.31], [1.48, 3.82, 21.207], [0.9, 9.362, 20.996], [3.465, 1.499, 18.796], [10.14, 8.124, 22.763], [6.641, 8.122, 22.759], [6.737, 7.95, 20.674], [10.142, 6.871, 24.348], [4.891, 5.719, 24.765], [4.877, 1.407, 20.877], [10.142, 2.874, 22.762], [8.3, 4.026, 21.057], [3.142, 6.866, 24.339], [3.141, 8.118, 22.755], [10.142, 1.617, 24.344], [6.643, 0.149, 22.952], [6.642, 1.615, 24.347], [5.01, 10.496, 19.338], [8.784, 1.559, 20.809], [8.392, 0.467, 24.77], [1.391, 9.532, 23.241], [3.141, 1.615, 24.348], [10.227, 7.623, 20.71], [10.169, 4.714, 19.412], [8.39, 8.162, 24.715], [6.786, 2.363, 20.745], [4.89, 8.16, 24.713], [8.393, 2.909, 24.718], [4.89, 4.278, 23.245], [6.642, 5.397, 22.954], [8.391, 4.284, 23.247], [6.294, 0.258, 13.924], [1.105, 6.746, 17.549], [1.279, 3.579, 17.442], [1.393, 8.161, 24.714], [4.892, 9.532, 23.241], [3.57, 9.13, 18.739], [8.165, 4.997, 18.924], [1.393, 5.72, 24.771], [8.332, 6.718, 20.267], [6.636, 2.87, 22.766], [0.79, 1.558, 19.862], [3.167, 7.895, 16.929], [0.586, 4.773, 15.141], [5.628, 8.004, 15.929], [6.538, 3.622, 19.216], [8.305, 8.685, 16.257], [4.51, 3.542, 17.166], [7.132, 8.872, 14.302], [2.751, 3.889, 15.784], [1.113, 1.305, 17.37], [3.324, 7.787, 20.4], [9.159, 4.142, 15.668], [3.491, 6.382, 18.521], [1.262, 9.356, 16.563], [3.216, 3.433, 13.855], [9.546, 0.603, 18.072], [7.633, 1.549, 17.46], [8.77, 6.33, 17.292], [2.996, 1.67, 16.248], [6.879, 0.829, 19.427], [0.939, 9.546, 14.388]]}, "structure_after_r2SCAN": {"cell_angstrom": [10.5, 10.5, 30.0], "elements": "O O Si O Si Si Si O O O O Si O O O O O O O Si O Si O Si O Si Si O O Si O Si O O O O O Si O O Si O Si Si O O Si O O O O Si Si O O O Si O Si O O O O O O O O Si O Si Si O Hf O O Hf O Hf O O Hf O Hf O O O O O Hf Hf O O Hf O O O O Hf O O Hf O O O O O O O Hf Hf O O O O Hf O Hf O Hf Hf O O Hf Hf Hf O O Hf O O Hf O Hf O O O O Hf O Hf O O O O Y O O O O O Y Tm Y Tm Tm O O O O Y O O O Tm", "tags": "01110001101101101001010101101101101111000100010111111011000110001001110122111111122221211221121121211211112212212122222112221121222221112211212111111111111111111111", "positions_angstrom": [[1.367, 3.552, 9.255], [1.088, 5.244, 10.881], [6.752, 5.1, 9.852], [4.786, 4.922, 12.663], [2.68, 0.043, 7.46], [1.785, 3.06, 7.758], [7.221, 2.867, 6.143], [6.206, 5.198, 18.183], [8.812, 9.066, 11.12], [1.906, 1.447, 7.692], [5.038, 7.719, 12.83], [3.786, 8.789, 12.451], [5.672, 4.278, 8.847], [8.993, 9.572, 14.149], [2.64, 8.668, 13.545], [3.459, 10.0, 8.806], [2.548, 5.588, 15.569], [0.466, 3.497, 6.833], [2.461, 7.602, 8.785], [3.968, 1.324, 17.34], [6.526, 1.433, 5.742], [1.136, 5.648, 14.771], [8.234, 2.994, 7.496], [7.93, 10.347, 10.576], [9.153, 5.465, 6.766], [5.557, 6.264, 12.23], [10.135, 1.345, 11.744], [6.089, 9.77, 6.976], [9.052, 1.057, 10.537], [5.622, 0.656, 12.673], [8.081, 5.749, 9.084], [10.437, 9.099, 11.052], [0.594, 2.609, 11.509], [5.876, 3.805, 6.356], [5.231, 0.306, 17.34], [0.468, 7.769, 11.8], [5.82, 6.233, 10.618], [1.593, 3.699, 10.814], [10.291, 7.312, 8.079], [7.688, 7.738, 7.554], [4.943, 3.433, 7.667], [0.293, 0.54, 15.177], [8.811, 6.591, 7.886], [9.366, 3.856, 6.613], [3.839, 0.305, 6.312], [3.53, 8.314, 10.918], [5.399, 0.698, 6.708], [3.123, 3.453, 11.268], [9.458, 5.706, 12.305], [7.039, 6.335, 12.965], [4.282, 10.314, 12.3], [0.47, 6.15, 12.034], [8.031, 5.013, 12.618], [5.242, 8.067, 8.766], [7.428, 4.379, 11.194], [9.367, 1.55, 13.138], [3.756, 8.474, 9.337], [8.5, 3.417, 5.224], [6.584, 8.789, 8.143], [5.258, 2.243, 12.508], [1.509, 5.886, 13.222], [1.533, 9.385, 7.163], [3.312, 3.668, 7.456], [7.314, 9.8, 9.192], [6.735, 0.288, 11.527], [0.505, 9.265, 9.556], [5.182, 1.82, 7.899], [9.297, 0.643, 14.5], [8.059, 4.145, 13.937], [4.098, 3.41, 12.602], [1.046, 8.33, 8.342], [0.46, 10.397, 11.916], [8.169, 8.707, 23.265], [4.671, -0.358, 24.792], [0.106, 6.903, 15.056], [4.68, 4.243, 19.221], [8.426, 2.871, 17.661], [2.952, 1.882, 20.664], [4.63, 3.139, 21.101], [1.192, 5.914, 20.424], [9.651, -0.703, 20.024], [9.916, 4.575, 22.984], [1.164, 3.456, 23.269], [2.919, -0.681, 22.981], [2.917, 4.566, 22.974], [5.003, 5.832, 20.541], [9.919, -0.676, 22.973], [8.37, 1.48, 15.51], [9.95, 2.36, 20.706], [6.418, 6.042, 24.366], [1.166, -0.359, 24.794], [9.727, 7.902, 18.999], [6.742, 6.937, 17.28], [1.164, 2.083, 24.743], [8.27, 8.483, 21.145], [4.817, 8.484, 21.08], [4.663, 2.084, 24.747], [1.295, 4.531, 18.766], [2.916, 2.041, 22.787], [6.225, 8.042, 18.852], [9.974, 7.396, 17.051], [8.166, 4.895, 24.8], [2.848, 3.36, 19.384], [1.247, 3.057, 21.252], [0.693, 8.597, 21.043], [3.213, 0.802, 18.763], [9.917, 7.298, 22.786], [6.417, 7.296, 22.782], [6.505, 7.195, 20.686], [9.918, 6.045, 24.371], [4.668, 4.893, 24.788], [4.62, 0.633, 20.865], [9.919, 2.048, 22.786], [8.058, 3.262, 21.078], [2.918, 6.04, 24.362], [2.918, 7.292, 22.778], [9.919, 0.791, 24.367], [6.419, -0.677, 22.975], [6.419, 0.789, 24.371], [4.81, 9.77, 19.344], [8.574, 0.821, 20.809], [8.169, -0.359, 24.793], [1.168, 8.706, 23.264], [2.918, 0.789, 24.371], [9.994, 6.873, 20.729], [9.954, 4.049, 19.503], [8.167, 7.336, 24.739], [6.535, 1.62, 20.753], [4.667, 7.334, 24.736], [8.17, 2.083, 24.741], [4.667, 3.452, 23.268], [6.419, 4.571, 22.977], [8.168, 3.458, 23.271], [6.179, -0.024, 14.031], [0.866, 6.088, 17.584], [1.013, 2.968, 17.424], [1.17, 7.335, 24.737], [4.669, 8.706, 23.265], [3.359, 8.421, 18.796], [7.937, 4.278, 18.962], [1.17, 4.894, 24.795], [8.112, 5.984, 20.275], [6.413, 2.044, 22.79], [0.627, 0.831, 19.918], [2.986, 7.245, 16.98], [0.472, 4.198, 15.024], [5.394, 7.422, 15.997], [6.345, 2.864, 19.19], [8.1, 8.078, 16.299], [4.277, 2.929, 17.273], [6.923, 8.514, 14.398], [2.525, 3.285, 15.778], [0.932, 0.667, 17.425], [3.117, 7.033, 20.437], [9.032, 3.69, 15.748], [3.256, 5.662, 18.544], [1.074, 8.744, 16.605], [3.21, 3.133, 13.87], [9.373, -0.067, 18.113], [7.474, 0.938, 17.509], [8.573, 5.622, 17.219], [2.816, 1.093, 16.231], [6.676, 0.089, 19.445], [0.765, 9.014, 14.423]]}, "notes_on_the_results": {"known_limit": "Where our DFT code holds a lanthanide's 4f shell in the core, it uses pslibrary's PAW files with an added f projector. That projector was set by agreement with VASP, so a repeat in VASP isn't wholly independent. "}, "run_times": ["melt and quench of 2 cells with the learned potential PET-MAD, 64 runs (164 atoms): 2,358 to 5,002 s each on 4 vCPUs (AMD EPYC, Intel Xeon).", "r²SCAN relaxation in our DFT code, 128 runs (164 atoms): 153 to 1,364 s each on 16 vCPUs (AMD EPYC, Intel Xeon).", "HSE06 single point in our DFT code, 4 runs (164 atoms): 832 to 1,126 s each on 16 vCPUs (AMD EPYC, Intel Xeon)."]}